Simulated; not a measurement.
{"formula": "BaLa2S4", "space_group": "Pnma", "property": "band gap under pressure", "method": {"name": "r²SCAN+rVV10, from cells of slightly less and more volume with the shape and atoms relaxed, at 0 K", "program": "dft", "known_error": "In our tests of r²SCAN on nine mostly stiff crystals without moments, the gap's dE/d ln V was on average 1.0 eV from the measured one and its dE/dP 7 meV per GPa, though a soft crystal's error per GPa can be many times that."}, "notes": ["The remaining notes are on the crystal's structure and ground state.", "The gap in r²SCAN+rVV10 is typically 20 to 30% too narrow, by our tests."], "structure": {"cell": {"a": 11.976, "b": 4.318, "c": 14.998}, "sites": [["Ba", "4c", 0.236, 0.25, 0.1559], ["La", "4c", 0.3951, 0.25, 0.3995], ["La", "4c", 0.4379, 0.25, 0.8888], ["S", "4c", -0.0037, 0.25, 0.2815], ["S", "4c", 0.1503, 0.25, 0.5085], ["S", "4c", 0.2253, 0.25, 0.8116], ["S", "4c", 0.4406, 0.25, 0.5855]], "relaxed_in": "r²SCAN+rVV10", "starting_structure": "a calculated one from the Alexandria database"}, "values": {"gap_slope_with_pressure_meV_per_GPa": -39.7, "gap_slope_with_log_volume_eV": 2.13, "least_direct_gap_slope_with_log_volume_eV": 2.13, "hydrostatic_bulk_modulus_GPa": 53.6}, "ground_state": {"method": "r²SCAN+rVV10", "program": "dft", "energy_above_hull_meV_per_atom": 0, "band_gap_eV": 2.2, "magnetic_order": "none"}, "notes_on_the_results": {"notes": ["With 2% less and more volume (steps of 0.02 in ln V), and the shape and atoms relaxed, the pressure changes by +1.16 and −0.98 GPa, which is a bulk modulus of 53.6 GPa. Each 1% of volume changes a by 0.49%, b by 0.16% and c by 0.35%.", "The r²SCAN+rVV10 gap changes by −43 meV when squeezed and by +42 meV when stretched, so dE/d ln V is 2.13 eV and dE/dP is −39.7 meV per GPa.", "The gap stays direct, so the least direct gap has nearly the same slope."]}, "run_times": {"this_property": ["r²SCAN+rVV10 relaxation in a fixed cell, 8 runs (28 atoms, 60 k-points): from 33 s (3 steps) to 47 s (5 steps) on 16 vCPUs (AMD EPYC), summing to 5.8 min.", "r²SCAN+rVV10 single point with band energies, 3 runs (28 atoms, 12 k-points, bands at 21 k-points): 18 to 21 s each on 16 vCPUs, summing to 57 s.", "Together these used 1.8 vCPU-hours."]}}